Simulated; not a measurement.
{"property": "formation energy and charge levels of a defect in a 2D semiconductor or insulator", "host": "monolayer WSe₂ (2H)", "formula": "WSe2", "defect": "O on a site of Se", "symbol": "O_Se", "series": ["Atoms on a site of Se, in monolayer WSe₂, with what is put in changing", "Monolayers with O on the site of an anion, with the host changing", "O_Se in monolayer WSe₂, with the biaxial strain changing"], "method": "Plane-wave PAW DFT in our DFT code, on a free-standing monolayer that repeats only in its plane, with no symmetry and no vibrations. r²SCAN+rVV10 made 54 rough relaxations in a cell of 48 sites at one k-point, from different sites, remade bonds, random moves and net spins, and from the lowest neutral shapes among 120 relaxations in the learned potential PET-MAD and in another. r²SCAN+rVV10 relaxed the lowest few at each charge in the main cell of 108 sites at Γ, and HSE06, which has no dispersion here, relaxed the lowest few of those, and each charge's shape at the next. r²SCAN+rVV10 also tried HSE06's lowest. rev-vdW-DF2 relaxed only r²SCAN+rVV10's lowest, or failing that HSE06's. Each of these three functionals has its own lattice, which is held. Forces were brought under 0.025 eV/Å. The charges from −2 to +2 were tried. The screened hybrid is a single point on HSE06's structure. It is r²SCAN with a share of exact exchange that follows the sheet's calculated screening, from 6% at short range to 100% at long range. Spin–orbit coupling is only in the values that name it, which are single points with any moment along the normal. Each listed charge's lowest state in the main cell was tested by our DFT code's search for lower electronic states. A charged cell is corrected to a lone defect by our own form of the dielectric-slab correction (after Komsa and others, Phys. Rev. X 4, 031044), with r²SCAN+rVV10's static polarisabilities and the far atoms' potentials. The large cell has 243 sites.", "lab_check_and_known_error": "This kind missed its lab check for levels, sites and ionisation energies, and passed it for the type of doping. The levels were measured by tunnelling in Mo and W dichalcogenides on substrates, while these sheets are free, and are themselves uncertain by 0.1 to 0.35 eV. With spin–orbit shifts added, HSE06's one-electron levels missed 21 measured depths by 0.30 eV on average (14% of the gap, against a mark of 10%), mostly by being shallower, and ordered 87% of clearly different pairs rightly. Its charge transition levels missed 12 by 0.29 eV (15%), the screened hybrid's by 0.27 (14%), and both ordered only 55% rightly. HSE06 had the measured type of doping in 24 of 26 cases, and the site, shape or spin in 10 of 14, some of them measured on thicker crystals, and two hosts' ionisation energies missed by 3% on average. Before doubtful measurements were set aside those were 25 of 29, 10 of 15 and, for three hosts, 6%. No formation energy was checked against a measurement. In r²SCAN+rVV10, and mostly in Mo and W dichalcogenides, a cell about twice as large moved formation energies and levels by 0.02 eV on average (under 1% of the mean energy or gap), though a shallow carrier's can move by 0.2. In that functional VASP repeated 49 formation energies to 0.02 eV on average (0.7% of their mean size), and 99 levels to under 0.01 eV (0.3% of the gap). In 59 cases from across this kind, a search with three times the starts found an HSE06 state that was over 0.1 eV lower (4% of a typical gap) at 10 of 195 charges, by up to 0.85 eV, though at none in a Mo or W dichalcogenide.", "definitions": "A defect counts as named while its guests stay near their sites and no other atom leaves its own by most of a bond. Other defects of the same atoms, such as swaps, weren't searched in full. Charge transition levels are thermodynamic, between the lowest shapes and spins found at each charge, and include the weakly screened energy of charging a sheet in vacuum. Of the band gaps, only the screened hybrid's and G₀W₀'s have that energy too, so a level just beyond another method's edge (a negative depth) can be inside a free sheet's gap. The screened hybrid's depths can be a few tenths of an eV too large, as its gap is mostly wider than G₀W₀'s and lacks spin–orbit coupling. A substrate or a dielectric would narrow the gap, and make donors and acceptors shallower. A carrier spreads over the cell if its mean weight on the outer half of the atoms is over 60% of that on all. A charge that is only such a carrier isn't counted, and a method that doesn't hold a charge has no value for its levels. A defect that is positive at mid-gap acts as a donor, and one that is negative as an acceptor, while a neutral one may still be a deep trap. There two charges are given where a level lies within 0.1 eV, and a neutral defect's spread carrier counts as given up. The screening length is 2π times the in-plane polarisability. One-electron levels are Kohn–Sham eigenvalues above that method's valence band, aligned by the far atoms with no charge correction. They're among the ten bands on either side of the last filled one, less those that spread over the cell. Without spin or spin–orbit coupling each holds two electrons. HSE06's solid reservoirs have r²SCAN+rVV10's cells, which are scaled to its own minimum unless they hold layers, chains or molecules. In a limit that is rich in one of the host's elements, the monolayer sets the other's, and no further compound is considered. A method in which the monolayer is unstable against its elements has no such limits. Heights count from the bent sheet, and nearest atoms are in Å from the defect's middle, with z along the normal. Moments are Hirshfeld's. A small v is a vacancy.", "notes": ["At the charge +2, r²SCAN+rVV10 didn't hold a further hole at the defect.", "At the charge +1, r²SCAN+rVV10 didn't hold a further hole at the defect.", "At the charge -1, HSE06 didn't hold a further electron at the defect.", "At the charge -2, r²SCAN+rVV10 didn't hold a further electron at the defect."], "host_values": {"lattice_constants_Å": {"HSE06": [3.287], "r²SCAN+rVV10": [3.299], "rev-vdW-DF2": [3.304]}, "bonds_in_HSE06_Å": {"W–Se": [2.52]}, "band_gap_eV": {"HSE06": 2.08, "screened hybrid": 2.58, "r²SCAN+rVV10": 1.7, "rev-vdW-DF2": 1.6, "r²SCAN+rVV10 with spin–orbit coupling": 1.41, "G₀W₀ from r²SCAN, on HSE06's structure": 2.35}, "valence_band_from_the_vacuum_eV": {"HSE06": -5.47, "screened hybrid": -5.77, "r²SCAN+rVV10": -5.34, "rev-vdW-DF2": -5.31, "r²SCAN+rVV10 with spin–orbit coupling": -5.09}, "static_screening_length_in_r²SCAN+rVV10_Å": 44.1, "formation_energy_eV_per_formula_unit": {"HSE06": -1.94, "r²SCAN+rVV10": -1.62, "rev-vdW-DF2": -1.48}}, "formation_energy_when_neutral_eV": {"from O₂ gas and solid Se (P3_121)": {"HSE06": -1.36, "r²SCAN+rVV10": -1.76, "rev-vdW-DF2": -1.84, "r²SCAN+rVV10 in the large cell": -1.77}, "on the two limits": "They are lower bounds, since a guest's own compounds with the host's elements may form first, which can raise them by several eV.", "W-rich, with O from O₂ gas": {"HSE06": -2.33, "r²SCAN+rVV10": -2.57, "rev-vdW-DF2": -2.58}, "Se-rich, with O from O₂ gas": {"HSE06": -1.36, "r²SCAN+rVV10": -1.76, "rev-vdW-DF2": -1.84}}, "charge_with_the_Fermi_level_at_mid_gap": {"HSE06": "0", "screened hybrid": "0", "r²SCAN+rVV10": "0", "rev-vdW-DF2": "0"}, "charges_stable_within_the_gap": {"HSE06": [0], "screened hybrid": [0]}, "charge_transition_levels": [], "agreement_of_the_methods": "HSE06, r²SCAN+rVV10 and rev-vdW-DF2 agree on the sign of the formation energy from the elements, and span 0.48 eV, or 26% of the largest. HSE06, screened hybrid, r²SCAN+rVV10 and rev-vdW-DF2 agree on its charge at mid-gap.", "states": [{"charge": 0, "method": "HSE06", "net_spin_μB": 0, "structure": "One O lies 0.68 Å inwards from a site of Se, with 3 W at 2.06 Å.", "Bader_charges_e": ["O -1.17"], "one_electron_levels_in_the_gap_eV": {"HSE06": [], "r²SCAN+rVV10 with spin–orbit coupling": []}, "nearest_atoms": ["O 0.00 0.00 0.90", "W 1.54 0.89 -0.12", "W 0.00 -1.78 -0.12", "W -1.54 0.89 -0.12", "Se 0.00 0.00 -1.92", "Se 1.59 -2.77 1.59", "Se 3.19 0.01 1.59", "Se 1.60 2.76 1.59", "Se -1.59 -2.77 1.59", "Se -1.60 2.76 1.59", "Se -3.19 0.01 1.59", "W 3.27 -1.89 -0.06", "W 0.00 3.77 -0.06", "W -3.27 -1.89 -0.06"]}], "run_times": ["r²SCAN+rVV10 single point in our DFT code (48 atoms): 18 s on 4 vCPUs (AMD EPYC).", "r²SCAN+rVV10 rough relaxations of the search, up to eight in turn, in our DFT code, 14 runs (48 atoms): 40 to 2,561 s each on 4 vCPUs (AMD EPYC, Intel Xeon).", "relaxations with a learned potential, and not DFT (48 atoms): 8 s on one shared H100.", "relaxations with the learned potential PET-MAD, and not DFT (48 atoms): 90 s on 16 vCPUs (AMD EPYC).", "r²SCAN+rVV10 single point in our DFT code, 3 runs (108 atoms): 41 to 50 s each on 16 vCPUs (AMD EPYC).", "r²SCAN+rVV10 relaxation in our DFT code, 6 runs (108 atoms): 65 to 339 s each on 16 vCPUs (AMD EPYC, Intel Xeon).", "HSE06 single point in our DFT code (108 atoms): 17 s on one H200.", "HSE06 relaxation in our DFT code (108 atoms): 190 s on 16 vCPUs (AMD EPYC).", "HSE06 relaxation in our DFT code (108 atoms): 37 s on one H100.", "HSE06 search for a lower electronic state in our DFT code, in which at least one calculation stopped for want of memory (108 atoms): 1,511 s on 16 vCPUs (AMD EPYC).", "HSE06 search for a lower electronic state in our DFT code (108 atoms): 2,252 s on 60 vCPUs (Intel Xeon).", "r²SCAN+rVV10 search for a lower electronic state in our DFT code (108 atoms): 370 s on 16 vCPUs (AMD EPYC).", "screened hybrid single point in our DFT code (108 atoms): 36 s on one H200.", "screened hybrid single point with a search for a lower electronic state in our DFT code (108 atoms): 2,186 s on 16 vCPUs (AMD EPYC).", "rev-vdW-DF2 single point in our DFT code (108 atoms): 42 s on 16 vCPUs (AMD EPYC).", "rev-vdW-DF2 relaxation with a search for a lower electronic state in our DFT code (108 atoms): 64 s on 16 vCPUs (AMD EPYC).", "r²SCAN+rVV10 spin–orbit single point in our DFT code (108 atoms): 15 s on one H200.", "r²SCAN+rVV10 spin–orbit single point with a search for a lower electronic state in our DFT code (108 atoms): 271 s on 32 vCPUs (AMD EPYC).", "r²SCAN+rVV10 single point in our DFT code (243 atoms): 18 s on one H200.", "r²SCAN+rVV10 relaxation in our DFT code (243 atoms): 156 s on 32 vCPUs (AMD EPYC)."]}